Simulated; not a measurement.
{"formula": "BaYMn2O5", "space_group": "P4/mmm", "property": "band gap", "method": {"name": "HSE06, without phonons or spin–orbit coupling", "program": "dft", "known_error": "In our tests HSE06 left no gap in two magnets that are measured to have one of about 1 eV or more."}, "notes": ["The calculation keeps the crystal's symmetry, so it could miss a gap that needs orbitals or charges to order, or atoms to pair.", "The remaining notes are on the crystal's structure and ground state.", "A measured crystal that otherwise matches it is reported with a distortion to a lower symmetry, which the calculated one lacks.", "r²SCAN+U can choose the wrong magnetic order, or give one to a crystal that really has none."], "caution": "The crystal's structure or ground state is in some doubt; see the notes after the results.", "structure": {"cell": {"a": 3.933, "c": 7.602}, "sites": [["Ba", "1a", 0, 0, 0], ["Y", "1b", 0, 0, 0.5], ["Mn", "2h", 0.5, 0.5, 0.268], ["O", "1c", 0.5, 0.5, 0], ["O", "4i", 0, 0.5, 0.3154]], "relaxed_in": "r²SCAN+U (U = 1.7 eV on Mn)", "starting_structure": "a calculated one from the Materials Project"}, "values": {"band_gap_eV": 0.0, "sizes_of_the_largest_moments_within_atomic_spheres_μB": {"Mn": 3.69}}, "measured": ["Measured on BaYMn2O5 (P4/nmm): ordered moment 2.91 μB (for Mn, powder neutron diffraction)."], "ground_state": {"method": "r²SCAN+U", "program": "dft", "energy_above_hull_meV_per_atom": 0, "band_gap_eV": 0.0, "magnetic_order": "antiferromagnetic", "kind_of_order_is_decided_in_this_method": false}, "notes_on_the_results": {"notes": ["The remaining notes are on the crystal's structure and ground state.", "The Mn ions lie on a symmetry axis and, by a rough count from the net moment, may have their d level partly filled, and no run started from a Jahn–Teller distortion that alternates from ion to ion. So r²SCAN+U could have missed a gap that needs such a distortion, or an order of the orbitals or charges.", "The crystal comes out as a metal with its U, which suits insulators: a U favours moments, and an order of charges or orbitals that would open a gap can be missed."]}, "run_times": {"this_property": ["HSE06 single point with band energies, 2 runs (9 atoms, 128 k-points, bands at 1 k-point, spin-polarised): 97 s to 2.1 min each on 16 vCPUs (AMD EPYC).", "PBEsol+U single point, 2 runs (9 atoms, 18 k-points, spin-polarised): 5 to 6 s each on 4 vCPUs (Intel Xeon).", "PBEsol+U search for the lowest filling of the orbitals (9 atoms, 18 k-points, spin-polarised, light settings): 5 s on 4 vCPUs (Intel Xeon).", "Together these used 60 vCPU-minutes."]}}